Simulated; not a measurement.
{"formula": "BaFeTeO6", "space_group": "C2", "property": "surface energy and band edges", "of": {"face": "(1 1 -1)", "terminations": ["half a plane of O, with O at 1.27 Å, O at 1.40 Å and Fe at 1.84 Å beneath it as cut", "half a plane of O, with O at 0.15 Å and Te at 0.55 Å beneath it as cut"]}, "method": {"name": "r²SCAN on a slab", "program": "dft"}, "notes": ["The cut leaves half of one plane on each side, and a face that ends in a whole plane can have very different values.", "The cut breaks 4.1 Ba–O (2.69 to 2.70 Å), 4.1 Fe–O (2.10 Å) and 4.1 Te–O (1.89 to 1.95 Å) bonds per nm², for the two new faces together.", "The slab's two sides differ, so its energy and stress are their means, and any pair of numbers is in the order of the terminations.", "The slab is bare and stoichiometric. A learned potential (PET-OMat) chose its cut.", "The values leave out spin–orbit coupling.", "The remaining notes are on the crystal's structure and ground state.", "r²SCAN can choose the wrong magnetic order, or give one to a crystal that really has none."], "caution": "Some of these results are doubtful; see the notes after them.", "values": {"mean_surface_energy_J_per_m2": null, "ionisation_energy_eV": null, "electron_affinity_eV": null}, "structure": {"cell": {"a": 5.286, "b": 8.738, "c": 5.794, "beta": 91.95}, "sites": [["Ba", "2a", 0, 0, 0], ["Fe", "2b", 0, 0.6752, 0.5], ["Te", "2b", 0, 0.3368, 0.5], ["O", "4c", 0.1093, 0.5137, 0.6859], ["O", "4c", 0.1839, 0.2059, 0.7041], ["O", "4c", 0.1936, 0.8169, 0.6758]], "relaxed_in": "r²SCAN", "starting_structure": "a calculated one from the Alexandria database", "slab": {"atoms": 90, "thickness_A": 18.1, "surface_cell": {"a": 7.66, "b": 10.21, "gamma": 71.2}}}, "ground_state": {"method": "r²SCAN", "program": "dft", "energy_above_hull_meV_per_atom": 0, "magnetic_order": "antiferromagnetic"}, "notes_on_the_results": {"notes": ["Those differ slightly, which adds to the error of any difference between the runs, and can by itself fail a check.", "As cut, the slab has an electric field inside, from a polar cut or from charge that passes between its sides, and it wasn't relaxed. Another termination of this face needn't have one. Such a field tilts a slab's levels, and makes its energy depend on its thickness. So its figures are unreliable, and none is given as a value.", "In r²SCAN+U (U = 2.5 eV on Fe) the crystal has a gap of 0.41 eV. Here it's relaxed and cut without the U, which our slabs keep only for closed shells, or for magnets with a clear gap. The slab's d or f electrons may still have settled in other orbitals than the crystal's, which isn't checked directly.", "The remaining notes are on the crystal's structure and ground state.", "The crystal's relaxation began in space group P312 with 9 atoms in the primitive cell, and didn't keep that symmetry.", "Without a U, the gap in r²SCAN of a compound with moments on an open d shell can be several times too narrow."], "on_the_method": {"known_error": "None applies, since it gives no value."}}, "run_times": {"this_property": ["The learned potential PET-OMat, first guess at the structure, which DFT may not use (18 atoms): 10 s on 4 vCPUs (Intel Xeon).", "The learned potential PET-OMat, screening and relaxations of candidate slabs, 6 runs: from 96 s (at most 96 atoms, 1 face) to 8.9 min (at most 96 atoms, 13 faces) on 16 vCPUs (AMD EPYC), summing to 21 min.", "r²SCAN single point, 32 runs (spin-polarised): from 20 s (18 atoms, 120 k-points) to 14 min (90 atoms, 48 k-points, cell with vacuum) on 16 vCPUs (AMD EPYC), summing to 1.9 h.", "r²SCAN single point (108 atoms, 55 k-points, spin-polarised, cell with vacuum): 15 min on 32 vCPUs (AMD EPYC).", "r²SCAN relaxation in a fixed cell, 7 runs (spin-polarised, cell with vacuum): from 72 s (36 atoms, 15 k-points, 6 steps) to 8.2 min (54 atoms, 56 k-points, 10 steps) on 16 vCPUs (AMD EPYC), summing to 30 min.", "HSE06 single point with band energies (18 atoms, 24 k-points, bands at 3 k-points, spin-polarised): 45 s on 16 vCPUs (AMD EPYC).", "r²SCAN single point with band energies (18 atoms, 24 k-points, bands at 1 k-point, spin-polarised): 24 s on 4 vCPUs (AMD EPYC).", "r²SCAN single point with band energies, 3 runs (spin-polarised): from 17 s (18 atoms, 72 k-points, bands at 1 k-point) to 4.7 min (90 atoms, 12 k-points, bands at 17 k-points, cell with vacuum) on 16 vCPUs (AMD EPYC), summing to 8.8 min.", "HSE06 single point, with its SCF unconverged (36 atoms, 16 k-points, spin-polarised, cell with vacuum): 6.6 min on 16 vCPUs (AMD EPYC).", "HSE06 single point (36 atoms, 16 k-points, spin-polarised, cell with vacuum): 3.0 h on 16 vCPUs (AMD EPYC).", "HSE06 single point, 2 runs (spin-polarised, cell with vacuum): 2.1 min (36 atoms, 8 k-points) and 5.3 min (54 atoms, 6 k-points) on 16 vCPUs (AMD EPYC).", "Together these used 106 vCPU-hours.", "These runs were for 8 cuts of its faces together."]}}